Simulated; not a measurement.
{"formula": "Ce2Th3O9", "space_group": "I-4m2", "property": "band gap", "method": {"name": "HSE06, without phonons or spin–orbit coupling", "program": "dft", "known_error": "We have no test on such magnets, and in our tests on 44 magnetic insulators of 3d metals HSE06 missed the measured gap by 0.7 eV on average."}, "notes": ["Spin–orbit coupling, which is left out, splits a partly filled f shell, and may change this gap markedly.", "Coordinates of k are in the reciprocal axes of the conventional cell.", "The remaining notes are on the crystal's structure and ground state.", "r²SCAN+U can choose the wrong magnetic order, or give one to a crystal that really has none."], "caution": "The crystal's structure or ground state is in some doubt; see the notes after the results.", "values": {"band_gap_eV": 1.95, "gap_type": "direct", "valence_top_at": "Γ", "conduction_bottom_at": "Γ", "least_direct_gap_eV": 1.95, "band_gap_with_spin_orbit_eV": null, "sizes_of_the_largest_moments_within_atomic_spheres_μB": {"Ce": 0.91}}, "structure": {"cell": {"a": 3.965, "c": 28.11}, "sites": [["Ce", "4e", 0, 0, 0.1951], ["Th", "2a", 0, 0, 0], ["Th", "4e", 0, 0, 0.4002], ["O", "2c", 0, 0.5, 0.25], ["O", "4f", 0, 0.5, 0.0469], ["O", "4f", 0, 0.5, 0.1449], ["O", "4f", 0, 0.5, 0.5529], ["O", "4f", 0, 0.5, 0.6548]], "relaxed_in": "r²SCAN+U (U = 1 eV on Ce)", "starting_structure": "a calculated one from the Alexandria database"}, "ground_state": {"method": "r²SCAN+U", "program": "dft", "energy_above_hull_meV_per_atom": 45, "band_gap_eV": 0.63, "band_gap_with_spin_orbit_eV": 0.61, "magnetic_order": "ferromagnetic", "kind_of_order_is_decided_in_this_method": false}, "notes_on_the_results": {"notes": ["Both edges belong to the majority spin.", "The valence bands are as high at a point near k = (0.08, 0.08, 0.83), to within 0.01 eV.", "HSE06 with spin–orbit coupling isn't set up here for magnets. The change that the coupling makes in r²SCAN+U would leave a gap of 1.93 eV, but what it does to this partly filled shell there needn't hold in HSE06.", "The remaining notes are on the crystal's structure and ground state.", "The magnetic order is undecided, since the lowest states are too close to rank with confidence."]}, "run_times": {"this_property": ["HSE06 single point with band energies (14 atoms, 48 k-points, bands at 4 k-points, spin-polarised): 46 min on 16 vCPUs (Intel Xeon)."]}}